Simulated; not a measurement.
{"formula": "LuAlO3", "space_group": "Pnma", "property": "quasiparticle band gap", "method": {"name": "G₀W₀ from r²SCAN with the DFT code's correction for the incomplete basis and the self-energy's off-diagonal terms, without phonons or spin–orbit coupling, but for the values that name the coupling", "program": "The DFT code, with the basis correction and the off-diagonal terms from", "known_error": "In our tests on 3 compounds of Lu, G₀W₀ from r²SCAN with the basis correction and the self-energy's diagonal alone was 0.5 eV (8%) wider than the one measured band gap, of 5.79 eV. It lay from 0 to 0.12 eV below the 2 measured optical gaps, which excitons can lower, and differed from them by 4% in the median. Spin–orbit coupling was included in 2 of those tests. This record also has the off-diagonal terms, which usually narrow the gaps of Lu's oxides."}, "notes": ["For the gap with spin–orbit coupling, each band edge is moved as the coupling moves it in r²SCAN.", "r²SCAN puts lutetium's filled 4f level too high, so the change that the coupling makes there may be far too large.", "Excitons absorb light below this gap: by some tens of meV in a covalent semiconductor, by up to several tenths of an eV in an oxide, and by 1 to 4 eV where molecular ions or separate groups, such as NO₂⁻ or VO₄³⁻, hold them."], "caution": "The crystal's structure or ground state is in some doubt; see the notes after the results.", "structure": {"cell": {"a": 5.33, "b": 7.307, "c": 5.094}, "sites": [["Lu", "4c", 0.0632, 0.25, 0.484], ["Al", "4a", 0, 0, 0], ["O", "4c", 0.471, 0.25, 0.5971], ["O", "8d", 0.2007, 0.5504, 0.6992]], "relaxed_in": "r²SCAN", "starting_structure": "a calculated one from the Materials Project"}, "values": {"band_gap_eV": 8.69, "gap_type": "direct", "valence_top_at": "Γ", "conduction_bottom_at": "Γ", "least_direct_gap_eV": 8.69, "numerical_error_eV": 0.25, "quasiparticle_weight_at_valence_top": 0.8, "quasiparticle_weight_at_conduction_bottom": 0.85, "gap_between_the_same_states_in_r²SCAN_eV": 6.77, "gap_between_the_same_states_with_bare_exchange_eV": 17.0, "band_gap_with_spin_orbit_eV": 8.64, "least_direct_gap_with_spin_orbit_eV": 8.64}, "ground_state": {"method": "r²SCAN", "program": "dft", "energy_above_hull_meV_per_atom": 8, "band_gap_eV": 6.77, "magnetic_order": "none"}, "notes_on_the_results": {"notes": ["On 32 k-points, with the screening and the empty bands cut off at 100 eV, G₀W₀'s gap is an unconverged 8.31 eV between the two states that form the edges with the basis correction, but before the bands mix. Extrapolating the mesh, from 16 and 32 points, changes that by −0.01 eV. The DFT code's own correction for the incomplete basis, taken from two further runs on that finer mesh, one without it and one with it and with the program's own choice of bands and screening cutoff, changes it by +0.46 eV. The self-energy's off-diagonal terms, which let the bands mix, are from one more run on that mesh, and change the gap by −0.07 eV. The numerical error is about ±0.25 eV, mostly from the basis. The basis's share of that error isn't measured for this crystal, but is taken as 40% of the correction, and at least 0.25 eV. That of the mixing isn't estimated, and is left out.", "Where r²SCAN mixes Lu's filled 4f levels into the valence top, the off-diagonal terms can undo part of that and raise the top, though no second code has checked by how much.", "The weights Z, the gaps between the same states and any remark on the bands' order are for the states before they mix.", "The compact f levels of Lu converge very slowly with the basis in GW, so where they form a band edge, the gap rests on the DFT code's correction for that basis, and may be off by a few tenths of an eV. Its accuracy isn't established for Lu, where the error may be larger.", "The quasiparticle equation is linearised, but for the off-diagonal terms' effect, which is the difference between its roots with and without them. The weights Z are from the runs without the basis correction.", "The DFT code gives the quasiparticle levels and their correction for the basis, and our own scripts extrapolate them in k-points and interpolate them onto a denser mesh of k-points.", "The remaining notes are on the crystal's structure and ground state.", "Learned potentials relaxed some other structures of this formula and put them higher, and DFT didn't calculate them, so one may still be lower."]}, "run_times": {"this_property": ["G₀W₀@r²SCAN quasiparticle energies with their ground state (20 atoms, 16 k-points, 542 bands, 100 eV screening cutoff): 65 s on 4 vCPUs (Intel Xeon).", "G₀W₀@r²SCAN quasiparticle energies with their ground state (20 atoms, 32 k-points, 542 bands, 100 eV screening cutoff): 33 s on 16 vCPUs (AMD EPYC).", "r²SCAN single point with band energies (20 atoms, 54 k-points, bands at 7 k-points): 12 s on 4 vCPUs (Intel Xeon Platinum 8124M).", "G₀W₀@r²SCAN quasiparticle energies without the basis correction, with their ground state (20 atoms, 32 k-points, 542 bands, 100 eV screening cutoff): 86 s on 4 vCPUs (Intel Xeon).", "G₀W₀@r²SCAN quasiparticle energies with the basis correction, with their ground state (20 atoms, 32 k-points, 412 bands, 101 eV screening cutoff): 89 s on 4 vCPUs (Intel Xeon).", "G₀W₀@r²SCAN quasiparticle energies with the basis correction and off-diagonal terms, with their ground state (20 atoms, 32 k-points, 412 bands, 101 eV screening cutoff): 4.9 min on 4 vCPUs (Intel Xeon).", "r²SCAN+SOC single point with band energies (20 atoms, 54 k-points, with a search for the band edges over many further k-points): 24 s on 16 vCPUs (Intel Xeon).", "Together these used 52 vCPU-minutes."]}}